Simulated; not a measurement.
{"material": "Fd-3m MgAl₂O₄(100) on P-6m2 WC(10-10)", "what": "A dielectric film's permittivity, and the inverse capacitance of its ideal interface, calculated in r²SCAN+rVV10", "check_against_measurements": "The interface capacitance from this method failed its check against measurements, so it is only an ideal, abrupt interface's and shouldn't be taken for a real device's. On six measured capacitors it did worse than guessing, being about 60 m²/F too low for two of amorphous Al₂O₃, for which sapphire stood in, and from 7 too low to 9 too high for the others. The permittivities were far better than guessing, but also missed the bars that were set beforehand: the static one through a few crystals with soft modes, and the electronic one narrowly.", "cell": {"method": "Both lattices are from r²SCAN+rVV10 in VASP, and the electrode is strained to fit the film. This is the pair's smallest fit, whose faces needn't be those that would grow. The learned potential PET-MAD, with D3's dispersion, relaxed 32 placings and chose the endings and how the two lie. r²SCAN+rVV10 in our DFT code then relaxed the stack to 0.01 eV/Å, within any symmetry that it nearly had, and with the electrode's last 3 Å held where that potential left it. The DFT runs have no spin. It wasn't searched for unstable modes, and nothing tests whether the two would react.", "film": {"bulk_lattice_lengths_A": [8.062, 8.062, 8.062], "atoms": 77, "thickness_between_outer_atoms_A": 22.6, "plane_at_the_interface_before_relaxing": "2 O and 1 Al"}, "electrode": {"bulk_lattice_lengths_A": [2.905, 2.905, 2.833], "atoms": 32, "thickness_between_outer_atoms_A": 8.3, "plane_at_the_interface_before_relaxing": "4 C", "strain_in_the_plane": "+0.6% and −1.9%"}, "shortest_distance_across": "1.46 Å, from the electrode's C to the film's O"}, "definitions": "The permittivity is along the film's normal. For a film of thickness t, 1/C per area is t/(ε ε₀) plus this one interface's inverse capacitance, and a capacitor's other interface adds its own. t counts from where the film would begin if all its atoms had the density of its middle, and each Å by which that plane is moved into the film adds 11.29/ε m²/F. A negative value only means that the film acts thinner than t. The added oxide thickness is the same quantity in Å of SiO₂. The electrode's imperfect screening is included. A small part of that, the Fermi level's rise within its bands, was worked out from its levels outside the program. Here t counts from 1.37 Å above the electrode's highest atom. Our DFT code's own output counts t from the input's dielectric_boundary, midway between the two sides, and lacks that small part, so it prints another value.", "with_relaxed_ions": {"method": "r²SCAN+rVV10, on 5×5 k-points with 0.15 eV of Gaussian smearing. A charged sheet over the film draws in 3×10¹² holes per cm², and the values come from a straight line through the potential's change in the film. The ions relax in its field, at 0 K, with the film free along its normal and in shear but clamped in its plane. Constant forces cancel those that the first relaxation left. Electrons were tried first, with frozen ions, and gave no value.", "program": "Our DFT code (PAW, 500 eV)", "known_error": "The permittivity was a median of 4% from measurements at room temperature, on 39 crystals, but four of the five measured above 30 came out 18 to 110% too high. The inverse capacitance failed its check, and in trials on about 40 stacks a thicker film, a tighter relaxation or an electrode's finer k-mesh moved it by up to 0.8 m²/F, but for one that then fell into another structure.", "warnings": ["Some of these results are doubtful; see the notes after them."], "errors_from_the_lines_bend_and_any_leak_alone": {"permittivity": 0.1, "inverse_capacitance_m2_per_F": 0.2}, "static_permittivity": 7.96, "inverse_interface_capacitance_m2_per_F": 0.7, "added_oxide_thickness_A": 0.2, "notes_on_the_results": {"warnings": ["The gate stack's results may be inaccurate because the permittivity varies by 1.4% near the middle of the film. Use a thicker film of one material."]}}, "with_frozen_ions": {"method": "r²SCAN+rVV10, on 5×5 k-points with 0.15 eV of Gaussian smearing. A charged sheet over the film draws in 3×10¹² holes per cm², and the values come from a straight line through the potential's change in the film. The ions are frozen. Electrons were tried first, with frozen ions, and gave no value.", "program": "Our DFT code (PAW, 500 eV)", "known_error": "The permittivity was 5% too high on average, against 36 measured crystals. This inverse capacitance wasn't compared with measurements. A k-mesh twice as fine moved it by up to 0.3 m²/F on ten electrodes. VASP repeated it within 0.5 on five of the six stacks that had a value in both codes.", "errors_from_the_lines_bend_and_any_leak_alone": {"permittivity": 0.004, "inverse_capacitance_m2_per_F": 0.06}, "electronic_permittivity": 2.94, "inverse_interface_capacitance_m2_per_F": 1.9, "added_oxide_thickness_A": 0.6}, "bulk_crystal": {"method": "The dielectric response of the film's bulk crystal in r²SCAN+rVV10, along the film's normal, at 0 K and in a fixed cell", "program": "our DFT code", "known_error": "Against measurements, the electronic value was 5% too high on average (41 crystals). The static one was a median of 5% off (43), but up to 60% too high where a mode is soft, and over three times too high in rutile.", "pressure_at_this_lattice_GPa": 0.7, "static_permittivity": 7.88, "electronic_permittivity": 2.94}, "structure": {"about": "As relaxed above. The first 77 atoms are the film's.", "cell_in_the_plane_A": [[5.7, 0.0], [0.0, 5.7]], "symbols": "O Al O Mg O O Al Al O O Mg O O Al Al O O Mg O O Al Al O O Mg O O Al Al O O Mg O O Al Al O O Mg O O Al Al O O Mg O O Al Al O O Mg O O Al Al O O Mg O O Al Al O O Mg O O Al Al O O Mg O Al O W C W C W C W C W C W C W C W C W C W C W C W C W C W C W C W C", "positions_A": "4.14 0.45 38.31; 2.82 1.20 37.69; 1.25 1.83 37.75; 5.61 0.33 37.15; 2.78 4.05 36.07; 2.95 1.60 35.94; 1.34 2.84 36.03; 4.21 2.98 35.69; 5.57 1.66 35.69; 5.64 4.20 35.94; 2.87 5.63 34.91; 4.42 3.00 33.89; 1.24 2.94 34.02; 0.03 4.38 33.88; 5.70 1.51 33.85; 1.29 5.78 33.77; 4.43 5.77 33.74; 2.79 2.92 32.84; 0.01 1.35 31.96; 0.03 4.51 31.95; 4.28 0.06 31.84; 1.44 0.08 31.84; 2.85 4.50 31.73; 2.85 1.34 31.73; 0.00 2.93 30.84; 1.58 0.08 29.93; 4.13 0.07 29.94; 2.85 1.50 29.82; 2.85 4.35 29.82; 4.12 2.93 29.71; 1.58 2.92 29.71; 5.71 0.08 28.81; 2.85 4.20 27.91; 2.85 1.65 27.91; 1.43 2.92 27.80; 4.28 2.93 27.80; 0.00 1.65 27.69; 5.70 4.20 27.69; 2.85 0.07 26.79; 4.43 2.93 25.89; 1.28 2.93 25.89; 0.00 4.35 25.78; 0.00 1.50 25.78; 1.27 0.08 25.67; 4.43 0.07 25.67; 2.85 2.93 24.77; 5.70 1.35 23.87; 5.70 4.50 23.87; 4.28 0.07 23.76; 1.43 0.08 23.76; 2.85 4.51 23.66; 2.85 1.35 23.65; 5.71 2.92 22.75; 1.58 0.08 21.85; 4.12 0.08 21.85; 2.85 1.50 21.74; 2.85 4.36 21.74; 4.12 2.94 21.64; 1.59 2.93 21.63; 5.70 5.73 20.74; 2.86 4.21 19.81; 2.86 1.65 19.84; 1.45 2.92 19.71; 4.27 2.94 19.74; 5.70 1.65 19.69; 0.02 4.16 19.59; 2.91 0.10 18.66; 4.42 2.87 17.77; 1.29 2.84 17.80; 5.67 4.27 17.64; 5.64 1.43 17.89; 1.26 0.10 17.58; 4.54 5.71 17.67; 2.88 2.99 16.48; 0.46 4.23 15.77; 1.37 0.16 15.79; 2.86 1.20 15.67; 3.18 5.30 6.00; 1.75 3.88 6.74; 1.76 5.30 8.45; 3.18 3.88 9.30; 3.19 5.31 10.97; 1.76 3.85 11.79; 1.77 5.30 13.37; 3.17 3.88 14.31; 0.33 5.30 6.00; 4.60 3.88 6.74; 4.61 5.30 8.45; 0.33 3.88 9.29; 0.32 5.30 10.97; 4.61 3.88 11.85; 4.61 5.32 13.52; 0.35 3.93 14.31; 3.18 2.45 6.00; 1.75 1.03 6.74; 1.76 2.45 8.45; 3.18 1.03 9.29; 3.19 2.45 10.98; 1.75 1.04 11.79; 1.75 2.47 13.48; 3.15 1.05 14.24; 0.33 2.45 6.00; 4.60 1.03 6.74; 4.61 2.45 8.45; 0.33 1.03 9.30; 0.32 2.45 10.98; 4.61 1.03 11.85; 4.61 2.48 13.54; 0.34 1.03 14.31"}, "run_times": ["structure search with the learned potential PET-MAD and D3 (109 atoms): 223 s on 16 vCPUs (AMD EPYC).", "r²SCAN+rVV10 relaxation of the stack in our DFT code (109 atoms): 594 s on 16 vCPUs (AMD EPYC).", "r²SCAN+rVV10 gating of the stack with frozen ions in our DFT code, 2 runs (109 atoms): 447 to 470 s each on 16 vCPUs (AMD EPYC).", "r²SCAN+rVV10 gating of the stack with relaxed ions in our DFT code (109 atoms): 1,239 s on 32 vCPUs (AMD EPYC).", "r²SCAN+rVV10 dielectric response of the bulk crystal in our DFT code (14 atoms): 46 s on 16 vCPUs (AMD EPYC)."]}